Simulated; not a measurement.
{"formula": "Sc2Zr3", "space_group": "R-3m", "property": "plasma frequency and Fermi velocity", "method": {"name": "r²SCAN", "program": "The DFT code and BoltzTraP2 26.3.1", "known_error": "In our tests on 28 metals, its plasma frequencies missed the measured ones by 13% in the median and were mostly too high, most of all in the magnets Fe and FeSn, at 1.7 and 2.6 times the measured."}, "notes": ["BoltzTraP2 interpolated the bands from 165 irreducible k-points. The sums over the Fermi surface are at 300 K, without spin–orbit coupling. The plasma frequency is Drude's, unscreened. All electrons are taken to have one mean free path λ, which isn't calculated. Correlations that make electrons heavier are left out.", "These are the figures of the magnetic order that is given, and can change much with that order.", "The remaining notes are on the crystal's structure and ground state.", "Another structure of this formula, one from our own calculations in space group P-1, lies 76 meV per atom below the crystal."], "caution": "The crystal's structure or ground state is in some doubt; see the notes after the results.", "structure": {"cell": {"a": 3.218, "c": 39.778}, "sites": [["Sc", "6c", 0, 0, 0.4], ["Zr", "3a", 0, 0, 0], ["Zr", "6c", 0, 0, 0.1987]], "relaxed_in": "r²SCAN", "starting_structure": "a calculated one from the Alexandria database"}, "values": {"plasma_frequency_eV": 3.41, "rms_fermi_velocity_1e5_m_per_s": 2.79, "resistivity_times_mean_free_path_1e-16_ohm_m2": 12.3, "lowest_plasma_frequency_eV": 2.71, "highest_plasma_frequency_eV": 3.72, "resistivity_times_mean_free_path_along_best_axis_1e-16_ohm_m2": 10.5, "resistivity_times_mean_free_path_along_worst_axis_1e-16_ohm_m2": 19.1}, "ground_state": {"method": "r²SCAN", "program": "dft", "energy_above_hull_meV_per_atom": 90, "magnetic_order": "antiferromagnetic"}, "notes_on_the_results": {"notes": ["The plasma frequency is 3.72 eV in the ab plane and 2.71 along c, with a root mean square of 3.41. On their own k-mesh, these sums have 1.36 states per eV and atom at the Fermi level.", "The resistivity times λ is 10.5 × 10⁻¹⁶ Ω m² in the ab plane and 19.1 along c, with a harmonic mean of 12.3.", "The remaining notes are on the crystal's structure and ground state.", "DFT often gives a metal weak moments that the real one lacks, so this one's may not be real."]}, "run_times": {"this_property": ["r²SCAN single point with band energies (5 atoms, 675 k-points, bands at 72 k-points, spin-polarised): 48 s on 4 vCPUs (AMD EPYC).", "r²SCAN single point with band energies, 2 runs (5 atoms, 675 k-points, spin-polarised): 26 s (bands at 165 k-points) and 27 s (bands at 320 k-points) on 16 vCPUs (AMD EPYC).", "BoltzTraP2, band interpolation and Boltzmann transport, 2 runs (5 atoms, 16 bands): 5 s (72 irreducible k-points) and 5 s (165 irreducible k-points) on 4 vCPUs (Intel Xeon).", "Together these used 18 vCPU-minutes."]}}